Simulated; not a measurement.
{"formula": "KLi2CuF8", "space_group": "P-1", "property": "refractive index and optical absorption", "method": {"name": "r²SCAN by independent particles, moved to HSE06's gap, without excitons, local fields, phonons or spin–orbit coupling", "program": "dft", "known_error": "We have no test on magnets, and in our tests on 54 other crystals with direct gaps over 1.2 eV, it missed the refractive index measured below the gap by 3% on average."}, "notes": ["HSE06 can hold up moments and open a false gap in a compound of more than divalent copper that is really a metal.", "The onsets share the error of HSE06's gap. In our tests on 44 magnetic insulators of 3d metals, HSE06 missed the measured gap, mostly an edge of absorption, by 0.7 eV on average, and was usually too wide.", "The remaining notes are on the crystal's structure and ground state.", "r²SCAN can choose the wrong magnetic order, or give one to a crystal that really has none."], "caution": "Some of these results are doubtful; see the notes after them.", "structure": {"cell": {"a": 4.791, "b": 4.901, "c": 6.919, "alpha": 86.4, "beta": 66.35, "gamma": 78.86}, "sites": [["K", "1a", 0, 0, 0], ["Li", "2i", 0.6308, 0.5491, 0.6492], ["Cu", "1b", 0, 0, 0.5], ["F", "2i", 0.0303, 0.2833, 0.6371], ["F", "2i", 0.2804, 0.1072, 0.2653], ["F", "2i", 0.3137, 0.7479, 0.5551], ["F", "2i", 0.365, 0.4816, 0.9276]], "relaxed_in": "r²SCAN", "starting_structure": "a calculated one from the Alexandria database"}, "values": {"refractive_index_at_long_wavelengths": 1.82, "electronic_permittivity": 3.31, "refractive_index_at_589_nm": 2.01, "refractive_index_at_589_nm_by_polarisation": {"at 37° from a": 1.88, "at 36° from c": 2.01, "at 36° from b": 2.12}, "birefringence_at_long_wavelengths": 0.187, "birefringence_at_589_nm": 0.243, "abbe_number": null, "onset_of_direct_absorption_at_1_per_μm_eV": 1.81, "onset_above_band_gap_eV": 0.06, "onset_of_direct_absorption_at_10_per_μm_eV": 2.48, "direct_absorption_at_589_nm_per_μm": 2.4, "efficiency_of_an_ideal_solar_cell_0.5_μm_thick_by_direct_absorption_percent": 22.9}, "ground_state": {"method": "r²SCAN", "program": "dft", "energy_above_hull_meV_per_atom": 65, "magnetic_order": "antiferromagnetic"}, "notes_on_the_results": {"notes": ["Every transition is moved up by 1.28 eV, which makes the least direct gap 1.78 eV, as in HSE06. The band gap in HSE06 is 1.75 eV, and without phonons nothing is absorbed between the two.", "The transition across r²SCAN's least direct gap is forbidden or nearly so: its Kane energy 2|p|²/m is under 0.01 eV. No transition at that point up to 3.0 eV higher has a mean Kane energy of 1 eV.", "Some polarisation reaches 1 per μm at 1.79 eV, and each has done so by 2.28 eV. But they don't all reach it at once until 2.50 eV.", "Up to 9 eV, the mean ε₂, smoothed by 0.1 eV, has 5 peaks, of which the lowest in energy and the most prominent are 2.7 at 2.6 eV, 3.8 at 3.8 eV, 3.5 at 5.4 eV and 4.1 at 5.9 eV.", "Light of 589 nm lies above the direct gap, so the index there is the real part of a complex one, which we haven't tested and which can change fast with the wavelength. The mean index rises by 0.1533 from 656 to 486 nm, for an Abbe number of 6.6, which doesn't count, since the crystal absorbs at or near those wavelengths.", "Sunlight (AM1.5G) offers 21.2 mA/cm² above the band gap of 1.75 eV, of which a film 500 nm thick on a mirror, with no reflection at its front, absorbs 17.3. With only the radiative loss of a perfect absorber with that gap, a film's efficiency would be 22.9%. That is as uncertain as the absorption near the edge.", "The shift exceeds the gap that it corrects, so the strength of the absorption near the edge is uncertain. Where that absorption is strong, the index is uncertain too, even at long wavelengths. In a magnet one shift for all transitions is crude, and those within an ion's own shell, which colour many such crystals, are missing.", "The remaining notes are on the crystal's structure and ground state.", "The crystal's relaxation moved far from the starting structure.", "Without a U, the gap in r²SCAN of a compound with moments on an open d shell can be several times too narrow."]}, "run_times": {"this_property": ["HSE06 single point with band energies (24 atoms, 32 k-points, bands at 7 k-points, spin-polarised): 99 s on 16 vCPUs (Intel Xeon).", "r²SCAN single point with independent-particle optics (24 atoms, 150 k-points, 156 bands, k·p interpolation between the k-points, spin-polarised): 49 s on 16 vCPUs (AMD EPYC).", "r²SCAN single point with independent-particle optics (24 atoms, 150 k-points, 1 k-point for the optics, 28 empty bands, spin-polarised): 22 s on 16 vCPUs (AMD EPYC).", "Together these used 45 vCPU-minutes."]}}